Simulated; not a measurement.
{"formula": "PbZrO3", "space_group": "Cm", "property": "electronic permittivity and Born charges", "method": {"name": "HSE06 perturbation theory, with the ions held, on the structure from r²SCAN", "program": "dft", "known_error": "In our tests of HSE06 on 19 crystals without moments, the electronic permittivity was typically 2% from the measured one, and at worst 35% too low."}, "notes": ["The indices and the reflectance, at normal incidence, hold well below the gap and above the vibrations, and the polarisability is by Clausius and Mossotti's relation. A single permittivity is a mean over directions, and the single index and the reflectance follow from the mean electronic permittivity. The principal indices are listed lowest first, and the birefringence is their spread.", "Tensors have x along a and y in the plane of a and b, and a Born tensor is that of the atom at its site's listed position, with a row for each direction of the field. An element's sites are numbered in the structure's order.", "The structure's stability wasn't tested in HSE06.", "The values leave out spin–orbit coupling.", "The remaining notes are on the crystal's structure and ground state.", "The gap in r²SCAN is typically 20 to 30% too narrow, by our tests.", "With spin–orbit coupling a gap in r²SCAN is usually too narrow, so it needn't be nearer the real one than the gap without."], "structure": {"cell": {"a": 8.392, "b": 8.266, "c": 4.203, "beta": 90.61}, "sites": [["Pb", "2a", 0, 0, 0], ["Pb", "2a", 0.4842, 0, 0.9489], ["Zr", "4b", 0.2134, 0.2504, 0.521], ["O", "2a", 0.1611, 0, 0.5524], ["O", "2a", 0.713, 0, 0.5792], ["O", "4b", 0.1873, 0.233, 0.0392], ["O", "4b", 0.4516, 0.2192, 0.5635]], "relaxed_in": "r²SCAN", "starting_structure": "a calculated one from the Alexandria database"}, "values": {"electronic_permittivity": 5.17, "refractive_index": 2.27, "principal_refractive_indices": [2.242, 2.28, 2.296], "birefringence": 0.053, "reflectance_below_the_gap": 0.151, "electronic_polarisability_Å3_per_formula_unit": 10.1, "electronic_permittivity_tensor": [[5.08, 0, 0.08], [0, 5.27, 0], [0.08, 0, 5.15]], "born_charges_e": [{"site": "Pb1", "mean": 3.34, "tensor": [[3.1, 0, 0.1], [0, 3.41, 0], [0.1, 0, 3.49]]}, {"site": "Pb2", "mean": 3.38, "tensor": [[2.96, 0, -0.05], [0, 3.88, 0], [-0.09, 0, 3.3]]}, {"site": "Zr", "mean": 5.66, "tensor": [[5.7, -0.19, 0.19], [-0.26, 5.62, 0.22], [0.21, 0.06, 5.66]]}, {"site": "O1", "mean": -2.94, "tensor": [[-2.01, 0, 0.21], [0, -3.99, 0], [0.31, 0, -2.8]]}, {"site": "O2", "mean": -3.06, "tensor": [[-2.42, 0, 0.29], [0, -4.69, 0], [0.15, 0, -2.09]]}, {"site": "O3", "mean": -3.02, "tensor": [[-2.14, -0.14, -0.21], [-0.21, -2.5, -0.12], [-0.2, -0.06, -4.41]]}, {"site": "O4", "mean": -3.0, "tensor": [[-4.38, 0.2, -0.26], [0.17, -2.43, 0.38], [-0.25, 0.31, -2.2]]}]}, "measured": ["Measured on PbZrO3 (Pbam): electronic permittivity 4.8.", "Measured on PbZrO3 (Pbam): refractive index 2.18 (at 589 nm, middle principal value).", "Measured on PbZrO3 (Pbam): refractive index 2.2 (at 589 nm, greatest principal value)."], "ground_state": {"method": "r²SCAN", "program": "dft", "energy_above_hull_meV_per_atom": 38, "magnetic_order": "none"}, "notes_on_the_results": {"notes": ["The field's first k-mesh was too coarse, so HSE06's response is from a finer one."]}, "run_times": {"this_property": ["HSE06 single point (10 atoms, 16 k-points): 13 s on 16 vCPUs (AMD EPYC).", "HSE06 DFPT permittivity and Born charges with their ground state, 2 runs (10 atoms): 3.8 min (16 k-points) and 5.2 min (64 k-points) on 16 vCPUs (AMD EPYC).", "Together these used 2.5 vCPU-hours."]}}